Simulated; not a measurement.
{"formula": "KPaI6", "space_group": "C2/m", "property": "relaxed structure and formation energy", "method": {"name": "r²SCAN+rVV10", "program": "dft", "known_error": "On compounds of Pa to Cm in our tests, with or without rVV10, it missed over 50 measured formation enthalpies by 0.07 to 0.08 eV per atom and 147 volumes by 2.2% on average. Its competing phases and elements may have used any of our builds. Put on one zero, their energies agreed within 0.13 meV per atom in nine of ten, but about one magnetic run in fifty ended in another state."}, "notes": ["The values with spin–orbit coupling rest on a further run, with no atom moved. All the others leave it out. With Pa to Cm we haven't tested the coupling's effect on the formation energy against measurement, and it can differ much between functionals and between programs.", "The hull is built from a list of measured and predicted phases of these elements, in the same method. Most of those were relaxed by a learned potential and then loosely by DFT, which in a few left the potential's cell as it was.", "In our tests the cohesive energies of Th to Cm missed by up to 1 eV per atom.", "A label such as I1 counts that element's sites, in the structure's order.", "The formation energy is relative to bcc K, tetragonal Pa and solid I₂.", "Our list of phases has no other structure of this formula, so none was compared.", "Few compounds of Pa have been made, so a missing competing phase is likelier than usual.", "Protactinium has no stable isotope, so this crystal is radioactive.", "Where empty 5f levels set the gap, that in r²SCAN+rVV10 can be far narrower than a hybrid functional's, and we haven't tested it against measurement.", "With spin–orbit coupling a gap in r²SCAN+rVV10 is usually too narrow, so it needn't be nearer the real one than the gap without."], "structure": {"cell": {"a": 8.302, "b": 12.383, "c": 7.539, "beta": 105.97}, "sites": [["K", "2a", 0, 0, 0], ["Pa", "2d", 0, 0.5, 0.5], ["I", "4i", 0.2363, 0, 0.6894], ["I", "8j", 0.1793, 0.3296, 0.7505]], "relaxed_in": "r²SCAN+rVV10", "before_relaxation": {"source": "a calculated one from the Alexandria database", "space_group": "C2/m", "cell": {"a": 8.563, "b": 13.422, "c": 7.825, "beta": 106.61}, "sites": [["K", "2a", 0, 0, 0], ["Pa", "2d", 0, 0.5, 0.5], ["I", "4i", 0.2422, 0, 0.681], ["I", "8j", 0.1766, 0.3428, 0.7456]]}}, "values": {"formation_energy_eV_per_atom": -1.199, "energy_above_hull_meV_per_atom": 0, "cohesive_energy_eV_per_atom": 3.26, "band_gap_eV": 1.48, "gap_is_direct": true, "least_direct_gap_eV": 1.48, "density_g_per_cm3": 4.6, "volume_Å3_per_atom": 46.57, "magnetic_order": "none", "formation_energy_with_spin_orbit_eV_per_atom": -1.204, "band_gap_with_spin_orbit_eV": 1.31, "least_direct_gap_with_spin_orbit_eV": 1.33, "dimensions_of_bonding": 2, "is_polar": false, "nearest_neighbours_Å": {"Pa–I": 2.92, "K–I": 3.44}, "neighbours": {"K": "6 I (2 at 3.44 and 4 at 3.51 Å) [KI₆ octahedron, angles 74 to 106°]", "Pa": "6 I (2 at 2.92 and 4 at 2.95 Å) [PaI₆ octahedron]", "I1": "1 Pa at 2.92 Å and 1 K at 3.44 Å", "I2": "1 Pa at 2.95 Å and 1 K at 3.51 Å"}, "lowest_mixture_of_other_formulas": [{"formula": "PaI5", "space_group": "P-1", "share_of_atoms": 0.75, "formation_energy_eV_per_atom": -1.032, "structure_is_by_analogy": true}, {"formula": "KI", "space_group": "Fm-3m", "share_of_atoms": 0.25, "formation_energy_eV_per_atom": -1.693, "structure_is_from": "the Materials Project"}], "energy_above_that_mixture_meV_per_atom": -2}, "notes_on_the_results": {"notes": ["DFT reaches this structure both by itself and after a learned potential has taken the relaxation's first steps. No distortion of lower symmetry was looked for, except any that an order of spins or orbitals brings, so the crystal may be unstable against one.", "The strongest bonds, judged by their lengths, form layers, and the shortest contact between those is I–I at 4.12 Å.", "No moments survive from a start with parallel spins.", "The band gap is direct, at the zone-boundary point k = (0, 0, 0.5). The conduction bands are as low at the zone-boundary point k = (0, 1, 0.5), to within 0.01 eV. Here k is in the reciprocal axes of the conventional cell."]}, "run_times": {"relaxation_and_ground_state": ["The learned potential PET-MAD, first guess at the structure, which DFT may not use (8 atoms): 13 s on 4 vCPUs (AMD EPYC).", "r²SCAN+rVV10 single point, 3 runs (8 atoms): from 10 s (18 k-points) to 34 s (3×3×3 k-mesh, spin-polarised) on 4 vCPUs (Intel Xeon), summing to 75 s.", "r²SCAN+rVV10 relaxation, 3 runs (8 atoms): from 11 s (18 k-points, 5 steps) to 18 s (3×3×3 k-mesh, 8 steps) on 4 vCPUs (AMD EPYC), summing to 40 s.", "r²SCAN+rVV10 relaxation (8 atoms, 5×5×5 k-mesh, 2 steps): 10 s on 16 vCPUs (AMD EPYC).", "r²SCAN+rVV10 single point with band energies (8 atoms, 3×3×3 k-mesh, bands at 78 k-points): 10 s on 16 vCPUs (AMD EPYC).", "r²SCAN+rVV10 single point with band energies (8 atoms, 3×3×3 k-mesh, bands at 21 k-points): 11 s on 4 vCPUs (AMD EPYC).", "r²SCAN+rVV10+SOC single point with band energies, 2 runs (8 atoms, 18 k-points): 6 s (bands at 12 k-points) and 20 s (with a search for the band edges over many further k-points) on 16 vCPUs.", "Together these used 22 vCPU-minutes."]}}